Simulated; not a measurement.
{"formula": "SrY2In3", "space_group": "P4/mmm", "property": "orbital make-up of the electronic states", "method": {"name": "r²SCAN, with Löwdin's projections of the states", "program": "our DFT code", "known_error": "In our tests on 61 crystals, our DFT code and VASP agreed within 0.05 eV on a centre and 1 point on a share nine times in ten, but another choice of orbitals often changes a share by 10 to 60% of itself, and typically moves a centre by 0.1 eV, or by 0.3 for an early metal's d and 0.7 for a metal's p."}, "notes": ["Our DFT code projects the states on free atoms' orbitals, made orthogonal by Löwdin's method, and our own script averages over energy, so counts and shares are approximate.", "A shell's centre is the mean energy of the middle 80% of its filled states, over all its element's atoms, and its marks are the means around their 10% and 90% points. Its count includes its share of the bonds, so a formally empty shell has one too.", "Energies are from the Fermi level, and states are counted down to −17 eV. A shell may have gaps between its marks, so its centre is a mean and needn't be a level. Weight in a distant band can pull a mark far out, and the centre too.", "Densities of states are of both spins, and are converged to about 5%, except beside narrow peaks and in dips. Those at the Fermi level are averaged over about 0.1 eV, so beside a steep edge they take in its tail.", "The rest of the states lies in shells that aren't named, such as most elements' outer s, or in no orbital, as between the atoms. Most metals' empty p shells aren't projected on, so their neighbours' counts and shares take in part of that weight.", "The empty d shell of Sr is projected on for the shares, and not for the counts.", "The d shells of Sr and Y are wide enough to take in part of the neighbours' states, so their weight in the filled states and at the Fermi level can be too high.", "These states are calculated without spin–orbit coupling, which would split In 5p."], "structure": {"cell": {"a": 3.861, "c": 11.509}, "sites": [["Sr", "1a", 0, 0, 0], ["Y", "2g", 0, 0, 0.3419], ["In", "1d", 0.5, 0.5, 0.5], ["In", "2h", 0.5, 0.5, 0.1909]], "relaxed_in": "r²SCAN", "starting_structure": "a calculated one from the Alexandria database"}, "values": {"filled_shells": {"Y 4d": {"electrons_per_atom": 2.1, "centre_eV": -2.09, "lower_mark_eV": -5.6, "upper_mark_eV": -0.3}, "In 5s": {"electrons_per_atom": 1.3, "centre_eV": -5.66, "lower_mark_eV": -7.1, "upper_mark_eV": -2.9}, "In 5p": {"electrons_per_atom": 2.4, "centre_eV": -1.93, "lower_mark_eV": -4.8, "upper_mark_eV": -0.6}}, "states_at_the_fermi_level_per_eV_per_atom": 0.6, "mean_states_per_eV_per_atom_in_ranges_from_the_fermi_level": {"−1.5 to 0 eV": 0.55, "−0.3 to 0 eV": 0.44, "0 to 0.3 eV": 0.64, "0 to 1.5 eV": 0.88}, "shares_at_the_fermi_level_percent": {"Y 4d": 48, "In 5p": 27, "Sr 4d": 14, "In 5s": 5, "the rest": 5}, "states_at_the_fermi_level_per_eV_per_atom_of_its_element": {"Sr 4d": 0.51, "Y 4d": 0.87, "In 5s": 0.06, "In 5p": 0.33}}, "ground_state": {"method": "r²SCAN", "program": "our DFT code", "energy_above_hull_meV_per_atom": 20, "magnetic_order": "none"}, "notes_on_the_results": {"notes": ["Within 1.5 eV of the Fermi level the density of states, per eV and atom and averaged over about 0.1 eV, is highest (1.24) at the upper end of that range. Within 1.5 eV of the Fermi level it is lowest (0.41) at −0.20 eV."]}, "run_times": {"this_property": ["Our DFT code, r²SCAN single point with density of states, 2 runs (6 atoms, 243 k-points, 1,734-point k-mesh for the density of states): 27 to 34 s each on 4 vCPUs (AMD EPYC).", "Of these, the runs added for the analysis of the shells (methods run: r²SCAN) used 2.3 vCPU-minutes.", "Of these, the runs added for the analysis of the Fermi level (methods run: r²SCAN) used 1.8 vCPU-minutes.", "A calculation may also rest on runs that weren't added for it."]}}